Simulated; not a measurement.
{"formula": "LaBi3S6", "space_group": "P2_1/m", "property": "Bader charges", "method": {"name": "r²SCAN+rVV10, with Bader's analysis of the density", "program": "our DFT code", "known_error": "In our tests on over 100 crystals, our DFT code's and VASP's mean charges of an element differed by 0.01 e in the median, and by about 0.3 e at most, in perchlorates, where our DFT code's match a calculation with all the electrons."}, "notes": ["Sites are numbered by element in the order of the structure's list, and are given only where an element's atoms differ by 0.05 e or more.", "A Bader charge is not an oxidation state: in a salt it's usually smaller, and in an alloy it also counts how the atoms share the space.", "Our own script averages the atoms' charges, and gives any maximum of the density on a bond between two like atoms of a non-metal or metalloid to those atoms.", "The values leave out spin–orbit coupling.", "The remaining notes are on the crystal's structure and ground state.", "Without spin–orbit coupling, the gap in r²SCAN+rVV10 of a compound of Pb, Bi or Po can be far wider than the real one, as it is in PbTe and Bi₂Te₃.", "With spin–orbit coupling a gap in r²SCAN+rVV10 is usually too narrow, so it needn't be nearer the real one than the gap without."], "structure": {"cell": {"a": 11.668, "b": 4.03, "c": 11.524, "beta": 106.64}, "sites": [["La", "2e", 0.1902, 0.25, 0.0418], ["Bi", "2e", 0.3346, 0.25, 0.4365], ["Bi", "2e", 0.5932, 0.25, 0.1546], ["Bi", "2e", 0.9818, 0.25, 0.6888], ["S", "2e", 0.1168, 0.25, 0.4721], ["S", "2e", 0.2521, 0.25, 0.8032], ["S", "2e", 0.5823, 0.25, 0.4063], ["S", "2e", 0.6097, 0.25, 0.9276], ["S", "2e", 0.7804, 0.25, 0.7535], ["S", "2e", 0.9628, 0.25, 0.1131]], "relaxed_in": "r²SCAN+rVV10", "starting_structure": "a calculated one from the Open Quantum Materials Database"}, "values": {"mean_charges_e": {"La": 1.92, "Bi": 1.38, "S": -1.01}, "charges_of_unlike_sites_e": {"S1": -0.88, "S2": -0.95, "S3": -0.93, "S4": -1.08, "S5": -1.05, "S6": -1.16}, "mean_basin_volumes_Å3": {"La": 20.6, "Bi": 22.6, "S": 28.5}}, "ground_state": {"method": "r²SCAN+rVV10", "program": "our DFT code", "energy_above_hull_meV_per_atom": 3, "magnetic_order": "none"}, "run_times": {"this_property": ["Our DFT code, r²SCAN+rVV10 single point with Bader charges (20 atoms, 84 k-points): 20 s on 16 vCPUs (AMD EPYC)."]}}